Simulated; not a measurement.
{"material": "amorphous Ta₀.₉Pr₀.₁O₂.₄ on Si", "family": "amorphous insulators on silicon, germanium and other cubic channels", "design": {"channel": "Si", "host": "Ta", "guest": "Pr", "share": 0.1, "nitrogen": 0}, "what": "one periodic stack of amorphous Ta₀.₉Pr₀.₁O₂.₄ and Si(001), with two interfaces", "formula": "Pr3Ta27O88Si88", "method": "A stack is periodic, with two abrupt interfaces on Si(001), and has no native oxide, interlayer, hydrogen or fixed charge. The insulator has just enough extra anions to take the electrons of the faces' cut bonds. The insulator was melted and quenched between the faces by the learned potential PET-MAD, with every mass set to 25 u, under restraints that keep the channel whole, its back bonds free of anions, the anions apart and the film unpolarised. Then r²SCAN relaxed it for up to about eight steps at one k-point, with the channel's inner planes held, and lined up the two sides by the potentials at their atoms. The insulator's edges are medians over 6 cells of the glass alone, which PET-MAD quenched and r²SCAN relaxed. They are from PBE0 with 1/ε∞ of exact exchange, in one snapshot of PET-MAD's zero-point and 300 K vibrations. The channel's edges are HSE06's at r²SCAN's lattice, with the valence edge raised as spin–orbit coupling raises r²SCAN's. The code is our DFT code, but for the channel's lattice and spin–orbit shift and the glass's ε∞, which are VASP's.", "check_against_measurements": {"summary": "This method failed its check, against internal photoemission from one group on 12 channels and photoemission from seven groups on silicon. Between channels, a change in the insulator's conduction edge over the channel's valence edge was 0.68 eV off (root mean square), where 0.5 was allowed and predicting no change gives 0.70. A change of insulator was 0.69 eV off for electrons, against 0.64, and 0.87 for holes, against 0.92. Without silica, both were about twice as far off as predicting no change. Against internal photoemission, the conduction edges of insulators other than silica lay 0.5 eV too low on silicon, on average, and 0.5 eV too high on germanium. Barriers for holes were 0.7 eV too high on average, and Al₂O₃'s and HfO₂'s on silicon 0.9 to 2.3 eV too high. Nine of the alloy channels weren't compared, SiGe among them. The channel's gap, which the barrier for electrons subtracts, is unchecked, as are the density, the permittivity and the bonds.", "properties": {}}, "known_limit": "Where our DFT code holds a lanthanide's 4f shell in the core, it uses pslibrary's PAW files with an added f projector. That projector was set by agreement with VASP, so a repeat in VASP isn't wholly independent.", "caveats": ["The potential feels no long-range field, and it sets where the ions near the interface end up, and so the interface's dipole. Melting eight pairs again in r²SCAN moved their mean barriers by up to 0.7 eV, and the standard errors leave that out.", "A stack has a gap if r²SCAN gives it over 0.3 eV at its one k-point. The others are averaged in, and the mean is unsound if they are the majority.", "The learned potential treated Pr as La. DFT has Pr with its 4f shell in the core, so the edges leave out any 4f levels.", "By our own rule, a cell is partly crystallised if its cations' strongest Bragg peak is over half a perfect crystal's. Glassy ones have 0.15 to 0.4 of it, and some lie between.", "The hybrid's gaps of these glasses can miss those of real films by about 2 eV either way. Silica's is 9.9 eV against a measured 8.9 (Afanas'ev and Stesmans, 2000)."], "against_photoemission": "This very pair wasn't compared. In the check's Ta₂O₅ on Si, the barrier for holes is 0.53 eV above one group's measured value. This design may miss by another amount.", "this_stack": {"electron_barrier_ev": 0.877, "hole_barrier_ev": 3.586, "r2scan_gap_at_one_k_point_ev": 1.221}, "mean_of_all_stacks": {"electron_barrier_ev": 0.702, "hole_barrier_ev": 3.762, "percent_with_a_gap": 80.0}, "partly_crystallised": false, "strongest_bragg_peak_of_the_cations": 0.352, "mean_atom_of_the_channel_faces": {"bonds_to_insulator_anions": 2.0, "bonds_to_insulator_cations": 0.0, "bonds_along_the_face": 0.0, "share_with_under_four_bonds": 0.0}, "largest_force_left_ev_angstrom": 0.093, "quench_ps": 14.1, "structure_from_learned_potential": {"lattice_angstrom": [[10.88, 0.0, 0.0], [0.0, 10.88, 0.0], [0.0, 0.0, 31.117]], "sites_fractional": [["Si", 0.9712, 0.9933, 0.4416], ["Si", 0.2607, 0.2732, 0.4398], ["Si", 0.9477, 0.4643, 0.4337], ["Si", 0.2565, 0.7484, 0.4462], ["Si", 0.5439, 0.0595, 0.4395], ["Si", 0.7498, 0.2578, 0.4242], ["Si", 0.4675, 0.4798, 0.4374], ["Si", 0.7602, 0.7884, 0.4336], ["Si", 0.1159, 0.3753, 0.395], ["Si", 0.3778, 0.1359, 0.3964], ["Si", 0.1291, 0.8821, 0.4018], ["Si", 0.362, 0.6234, 0.3945], ["Si", 0.6133, 0.3855, 0.3902], ["Si", 0.8797, 0.1236, 0.3892], ["Si", 0.6196, 0.8955, 0.3925], ["Si", 0.8653, 0.6306, 0.394], ["Si", 0.0042, 0.2502, 0.3483], ["Si", 0.252, 0.0022, 0.3534], ["Si", 0.0056, 0.753, 0.3532], ["Si", 0.243, 0.4983, 0.35], ["Si", 0.4972, 0.2513, 0.3484], ["Si", 0.7509, 0.0017, 0.3472], ["Si", 0.4968, 0.7519, 0.3522], ["Si", 0.747, 0.5055, 0.3487], ["Si", 0.125, 0.125, 0.3059], ["Si", 0.375, 0.375, 0.3059], ["Si", 0.125, 0.625, 0.3059], ["Si", 0.375, 0.875, 0.3059], ["Si", 0.625, 0.125, 0.3059], ["Si", 0.875, 0.375, 0.3059], ["Si", 0.625, 0.625, 0.3059], ["Si", 0.875, 0.875, 0.3059], ["Si", 0.0, 0.0, 0.2622], ["Si", 0.25, 0.25, 0.2622], ["Si", 0.0, 0.5, 0.2622], ["Si", 0.25, 0.75, 0.2622], ["Si", 0.5, 0.0, 0.2622], ["Si", 0.75, 0.25, 0.2622], ["Si", 0.5, 0.5, 0.2622], ["Si", 0.75, 0.75, 0.2622], ["Si", 0.125, 0.375, 0.2185], ["Si", 0.375, 0.125, 0.2185], ["Si", 0.125, 0.875, 0.2185], ["Si", 0.375, 0.625, 0.2185], ["Si", 0.625, 0.375, 0.2185], ["Si", 0.875, 0.125, 0.2185], ["Si", 0.625, 0.875, 0.2185], ["Si", 0.875, 0.625, 0.2185], ["Si", 0.0, 0.25, 0.1748], ["Si", 0.25, 0.0, 0.1748], ["Si", 0.0, 0.75, 0.1748], ["Si", 0.25, 0.5, 0.1748], ["Si", 0.5, 0.25, 0.1748], ["Si", 0.75, 0.0, 0.1748], ["Si", 0.5, 0.75, 0.1748], ["Si", 0.75, 0.5, 0.1748], ["Si", 0.125, 0.125, 0.1311], ["Si", 0.375, 0.375, 0.1311], ["Si", 0.125, 0.625, 0.1311], ["Si", 0.375, 0.875, 0.1311], ["Si", 0.625, 0.125, 0.1311], ["Si", 0.875, 0.375, 0.1311], ["Si", 0.625, 0.625, 0.1311], ["Si", 0.875, 0.875, 0.1311], ["Si", 0.0024, 0.9945, 0.0874], ["Si", 0.25, 0.25, 0.0857], ["Si", 0.0037, 0.4972, 0.0863], ["Si", 0.2523, 0.7475, 0.0855], ["Si", 0.5014, 0.998, 0.0857], ["Si", 0.752, 0.2467, 0.0875], ["Si", 0.4984, 0.5013, 0.0892], ["Si", 0.7519, 0.7499, 0.0894], ["Si", 0.1236, 0.3739, 0.0395], ["Si", 0.3778, 0.1233, 0.0413], ["Si", 0.1213, 0.8654, 0.0415], ["Si", 0.3794, 0.6201, 0.0421], ["Si", 0.6255, 0.3776, 0.0478], ["Si", 0.8756, 0.1185, 0.0443], ["Si", 0.631, 0.8693, 0.0438], ["Si", 0.8758, 0.6261, 0.0466], ["Si", 0.0093, 0.2253, 0.9988], ["Si", 0.2182, 0.023, 0.0027], ["Si", 0.9777, 0.7517, 0.9967], ["Si", 0.2806, 0.4712, 0.9979], ["Si", 0.4928, 0.2728, 0.0022], ["Si", 0.7816, 0.9666, 0.0011], ["Si", 0.5324, 0.7213, 0.001], ["Si", 0.7337, 0.5187, 0.0057], ["Ta", 0.3688, 0.8825, 0.9242], ["Ta", 0.3054, 0.5864, 0.587], ["O", 0.5097, 0.4995, 0.8242], ["Ta", 0.7454, 0.9466, 0.6733], ["O", 0.2536, 0.2279, 0.6549], ["O", 0.5807, 0.0618, 0.8632], ["O", 0.1532, 0.3106, 0.5665], ["O", 0.722, 0.4331, 0.7239], ["O", 0.412, 0.6429, 0.5466], ["O", 0.2675, 0.2304, 0.7345], ["O", 0.299, 0.9761, 0.7749], ["O", 0.1932, 0.2146, 0.4812], ["O", 0.759, 0.2763, 0.7824], ["O", 0.9055, 0.5398, 0.5533], ["O", 0.4797, 0.3651, 0.7543], ["O", 0.0038, 0.6753, 0.953], ["Ta", 0.4713, 0.6801, 0.8042], ["O", 0.6766, 0.7417, 0.4739], ["O", 0.4804, 0.6015, 0.9023], ["O", 0.0449, 0.1069, 0.7605], ["Pr", 0.1068, 0.5622, 0.7781], ["O", 0.4669, 0.2119, 0.5916], ["O", 0.6771, 0.0998, 0.579], ["O", 0.3694, 0.8327, 0.7044], ["O", 0.1454, 0.6081, 0.5681], ["O", 0.7412, 0.5003, 0.8243], ["O", 0.1664, 0.6978, 0.4842], ["O", 0.8107, 0.4462, 0.9696], ["O", 0.5885, 0.0707, 0.7855], ["O", 0.3673, 0.1747, 0.8221], ["Ta", 0.6337, 0.5635, 0.8796], ["O", 0.1571, 0.9904, 0.693], ["Ta", 0.4386, 0.0112, 0.8149], ["O", 0.9373, 0.6287, 0.8209], ["O", 0.8475, 0.9912, 0.721], ["Ta", 0.095, 0.1684, 0.5333], ["O", 0.7538, 0.2009, 0.8864], ["O", 0.6659, 0.4118, 0.9039], ["O", 0.9481, 0.7812, 0.5287], ["O", 0.9284, 0.4399, 0.8869], ["O", 0.189, 0.7022, 0.7234], ["Ta", 0.6341, 0.2137, 0.6248], ["O", 0.4839, 0.8482, 0.7927], ["O", 0.3482, 0.4258, 0.5975], ["O", 0.3852, 0.367, 0.987], ["O", 0.6169, 0.0508, 0.6576], ["O", 0.5224, 0.5515, 0.4789], ["O", 0.252, 0.9672, 0.9556], ["Pr", 0.8521, 0.9698, 0.5509], ["O", 0.8367, 0.663, 0.7404], ["O", 0.9787, 0.8084, 0.8769], ["O", 0.5784, 0.2371, 0.96], ["O", 0.3903, 0.6206, 0.7553], ["O", 0.3882, 0.7902, 0.4714], ["O", 0.8608, 0.8903, 0.4523], ["Ta", 0.964, 0.6554, 0.8915], ["O", 0.4833, 0.0219, 0.9382], ["O", 0.6321, 0.7068, 0.8358], ["Ta", 0.2175, 0.8781, 0.7345], ["O", 0.8135, 0.8475, 0.7956], ["Ta", 0.385, 0.3507, 0.8237], ["O", 0.9819, 0.4491, 0.7275], ["O", 0.2438, 0.5226, 0.9512], ["O", 0.5304, 0.6097, 0.6827], ["O", 0.9375, 0.2648, 0.5379], ["O", 0.9953, 0.2374, 0.6873], ["O", 0.6578, 0.1596, 0.4499], ["O", 0.7612, 0.253, 0.6634], ["O", 0.5755, 0.2934, 0.8264], ["O", 0.5076, 0.2874, 0.6672], ["O", 0.3314, 0.6651, 0.8374], ["O", 0.8363, 0.9274, 0.6256], ["O", 0.4817, 0.7935, 0.9591], ["O", 0.3178, 0.6837, 0.6347], ["Ta", 0.2943, 0.2524, 0.5979], ["O", 0.2545, 0.4153, 0.7938], ["Ta", 0.6458, 0.4129, 0.7828], ["O", 0.999, 0.0572, 0.488], ["O", 0.9429, 0.2488, 0.9529], ["Ta", 0.6208, 0.1063, 0.9225], ["Ta", 0.0309, 0.6401, 0.5221], ["O", 0.2721, 0.7435, 0.9167], ["Ta", 0.6988, 0.1568, 0.8229], ["O", 0.1205, 0.1289, 0.9895], ["Pr", 0.4806, 0.0183, 0.5559], ["Ta", 0.5208, 0.7204, 0.5024], ["Ta", 0.8748, 0.3849, 0.5757], ["Ta", 0.2871, 0.5782, 0.8947], ["O", 0.0647, 0.8639, 0.7696], ["O", 0.5715, 0.8248, 0.5457], ["O", 0.735, 0.0179, 0.9541], ["Ta", 0.7007, 0.6141, 0.7021], ["O", 0.6336, 0.6173, 0.9853], ["O", 0.377, 0.9319, 0.8659], ["O", 0.4971, 0.0214, 0.4861], ["O", 0.8026, 0.54, 0.6614], ["O", 0.6274, 0.6072, 0.7634], ["O", 0.8458, 0.3571, 0.4478], ["Ta", 0.1242, 0.1566, 0.7114], ["Ta", 0.3836, 0.332, 0.7049], ["O", 0.2647, 0.1112, 0.5611], ["O", 0.7806, 0.6428, 0.898], ["Ta", 0.9245, 0.9697, 0.775], ["O", 0.6899, 0.79, 0.6849], ["O", 0.7103, 0.347, 0.5872], ["Ta", 0.8306, 0.3479, 0.9187], ["O", 0.1264, 0.5812, 0.872], ["O", 0.9518, 0.3893, 0.6279], ["O", 0.8543, 0.0735, 0.817], ["O", 0.3097, 0.4789, 0.6904], ["O", 0.8829, 0.8652, 0.9865], ["Ta", 0.3658, 0.659, 0.6965], ["O", 0.3348, 0.4065, 0.8768], ["Ta", 0.8772, 0.3847, 0.687], ["O", 0.0293, 0.0552, 0.5708], ["O", 0.3663, 0.3762, 0.4535], ["O", 0.9971, 0.5263, 0.4774], ["Ta", 0.7853, 0.6765, 0.7985]]}, "structure_after_r2scan": {"lattice_angstrom": [[10.88, 0.0, 0.0], [0.0, 10.88, 0.0], [0.0, 0.0, 31.117]], "sites_fractional": [["Si", 0.9688, 0.9859, 0.4386], ["Si", 0.2639, 0.2706, 0.4368], ["Si", 0.9504, 0.4576, 0.4336], ["Si", 0.2495, 0.7445, 0.4454], ["Si", 0.5483, 0.054, 0.4381], ["Si", 0.7499, 0.2549, 0.4244], ["Si", 0.4672, 0.4759, 0.4368], ["Si", 0.7573, 0.7843, 0.4345], ["Si", 0.1161, 0.3719, 0.3938], ["Si", 0.3817, 0.1326, 0.3959], ["Si", 0.1286, 0.8792, 0.4007], ["Si", 0.3593, 0.6199, 0.3949], ["Si", 0.6138, 0.3833, 0.3904], ["Si", 0.878, 0.1211, 0.3887], ["Si", 0.6215, 0.8912, 0.3918], ["Si", 0.8648, 0.626, 0.3959], ["Si", 0.0025, 0.2478, 0.3477], ["Si", 0.2526, 0.0014, 0.3528], ["Si", 0.003, 0.7497, 0.3532], ["Si", 0.2422, 0.4966, 0.3493], ["Si", 0.498, 0.2506, 0.348], ["Si", 0.75, 0.0001, 0.3465], ["Si", 0.4949, 0.7499, 0.352], ["Si", 0.7466, 0.5046, 0.349], ["Si", 0.125, 0.125, 0.3059], ["Si", 0.375, 0.375, 0.3059], ["Si", 0.125, 0.625, 0.3059], ["Si", 0.375, 0.875, 0.3059], ["Si", 0.625, 0.125, 0.3059], ["Si", 0.875, 0.375, 0.3059], ["Si", 0.625, 0.625, 0.3059], ["Si", 0.875, 0.875, 0.3059], ["Si", 0.0, 0.0, 0.2622], ["Si", 0.25, 0.25, 0.2622], ["Si", 0.0, 0.5, 0.2622], ["Si", 0.25, 0.75, 0.2622], ["Si", 0.5, 0.0, 0.2622], ["Si", 0.75, 0.25, 0.2622], ["Si", 0.5, 0.5, 0.2622], ["Si", 0.75, 0.75, 0.2622], ["Si", 0.125, 0.375, 0.2185], ["Si", 0.375, 0.125, 0.2185], ["Si", 0.125, 0.875, 0.2185], ["Si", 0.375, 0.625, 0.2185], ["Si", 0.625, 0.375, 0.2185], ["Si", 0.875, 0.125, 0.2185], ["Si", 0.625, 0.875, 0.2185], ["Si", 0.875, 0.625, 0.2185], ["Si", 0.0, 0.25, 0.1748], ["Si", 0.25, 0.0, 0.1748], ["Si", 0.0, 0.75, 0.1748], ["Si", 0.25, 0.5, 0.1748], ["Si", 0.5, 0.25, 0.1748], ["Si", 0.75, 0.0, 0.1748], ["Si", 0.5, 0.75, 0.1748], ["Si", 0.75, 0.5, 0.1748], ["Si", 0.125, 0.125, 0.1311], ["Si", 0.375, 0.375, 0.1311], ["Si", 0.125, 0.625, 0.1311], ["Si", 0.375, 0.875, 0.1311], ["Si", 0.625, 0.125, 0.1311], ["Si", 0.875, 0.375, 0.1311], ["Si", 0.625, 0.625, 0.1311], ["Si", 0.875, 0.875, 0.1311], ["Si", 0.0041, 0.9931, 0.0879], ["Si", 0.2516, 0.2502, 0.0853], ["Si", 0.0052, 0.4965, 0.0864], ["Si", 0.2534, 0.7467, 0.0861], ["Si", 0.503, 0.9973, 0.0862], ["Si", 0.7531, 0.2458, 0.0879], ["Si", 0.5, 0.4997, 0.0894], ["Si", 0.7529, 0.7496, 0.0892], ["Si", 0.1273, 0.3769, 0.0385], ["Si", 0.3812, 0.1223, 0.0413], ["Si", 0.1244, 0.8649, 0.0417], ["Si", 0.3812, 0.6206, 0.0428], ["Si", 0.6284, 0.3768, 0.0479], ["Si", 0.8787, 0.1187, 0.0452], ["Si", 0.6328, 0.8711, 0.0436], ["Si", 0.8787, 0.6262, 0.0466], ["Si", 0.0153, 0.2237, 0.0006], ["Si", 0.2224, 0.0218, 0.0034], ["Si", 0.9814, 0.7525, 0.9974], ["Si", 0.2873, 0.4744, 0.9973], ["Si", 0.495, 0.2729, 0.0028], ["Si", 0.787, 0.9666, 0.0022], ["Si", 0.5339, 0.7212, 0.0023], ["Si", 0.7351, 0.5197, 0.0066], ["Ta", 0.3763, 0.8869, 0.9239], ["Ta", 0.3003, 0.5749, 0.5854], ["O", 0.5361, 0.5022, 0.8228], ["Ta", 0.7651, 0.9488, 0.6729], ["O", 0.2239, 0.1905, 0.6447], ["O", 0.594, 0.0661, 0.8636], ["O", 0.1503, 0.2962, 0.5617], ["O", 0.7428, 0.4284, 0.7229], ["O", 0.3971, 0.6198, 0.5412], ["O", 0.2793, 0.2314, 0.7236], ["O", 0.3195, 0.977, 0.7727], ["O", 0.193, 0.2046, 0.4766], ["O", 0.7865, 0.2757, 0.7846], ["O", 0.904, 0.5163, 0.5493], ["O", 0.5089, 0.3672, 0.7559], ["O", 0.015, 0.677, 0.9536], ["Ta", 0.4944, 0.6806, 0.8023], ["O", 0.6698, 0.7481, 0.4756], ["O", 0.4997, 0.6107, 0.8988], ["O", 0.0676, 0.1078, 0.7572], ["Pr", 0.1165, 0.5522, 0.7699], ["O", 0.4668, 0.1961, 0.5951], ["O", 0.6784, 0.0865, 0.5784], ["O", 0.3844, 0.8357, 0.6998], ["O", 0.1379, 0.6009, 0.5688], ["O", 0.7675, 0.5021, 0.824], ["O", 0.1576, 0.7007, 0.4844], ["O", 0.8123, 0.4487, 0.9698], ["O", 0.61, 0.0705, 0.7866], ["O", 0.3874, 0.1801, 0.8182], ["Ta", 0.6541, 0.5683, 0.8778], ["O", 0.1655, 0.9787, 0.6911], ["Ta", 0.4561, 0.0133, 0.8144], ["O", 0.9633, 0.6281, 0.8192], ["O", 0.8648, 0.9966, 0.7208], ["Ta", 0.1032, 0.1507, 0.5283], ["O", 0.7675, 0.2024, 0.8872], ["O", 0.6791, 0.4159, 0.9022], ["O", 0.935, 0.766, 0.5303], ["O", 0.9444, 0.4424, 0.8897], ["O", 0.2129, 0.6993, 0.7241], ["Ta", 0.6338, 0.2012, 0.6237], ["O", 0.5036, 0.8509, 0.7936], ["O", 0.3375, 0.4138, 0.5992], ["O", 0.387, 0.3654, 0.9872], ["O", 0.628, 0.0443, 0.6589], ["O", 0.5287, 0.5455, 0.478], ["O", 0.2583, 0.9656, 0.956], ["Pr", 0.866, 0.9668, 0.5491], ["O", 0.8674, 0.6523, 0.7386], ["O", 0.9986, 0.8086, 0.8767], ["O", 0.5789, 0.2402, 0.9595], ["O", 0.4253, 0.6296, 0.751], ["O", 0.3801, 0.7866, 0.4714], ["O", 0.8595, 0.8857, 0.4529], ["Ta", 0.9835, 0.6564, 0.8917], ["O", 0.4964, 0.0186, 0.9389], ["O", 0.6575, 0.7081, 0.8326], ["Ta", 0.2352, 0.8768, 0.7337], ["O", 0.8379, 0.8473, 0.7919], ["Ta", 0.4081, 0.3543, 0.8194], ["O", 0.0026, 0.4318, 0.7218], ["O", 0.2658, 0.5297, 0.9494], ["O", 0.5543, 0.6122, 0.6798], ["O", 0.9338, 0.2283, 0.5397], ["O", 0.9915, 0.2163, 0.6837], ["O", 0.6586, 0.1569, 0.4503], ["O", 0.7607, 0.2472, 0.663], ["O", 0.5974, 0.2949, 0.8256], ["O", 0.5073, 0.2873, 0.6682], ["O", 0.3502, 0.6597, 0.833], ["O", 0.8544, 0.9391, 0.6249], ["O", 0.4769, 0.7904, 0.9606], ["O", 0.3331, 0.6761, 0.6314], ["Ta", 0.2903, 0.2405, 0.5943], ["O", 0.2845, 0.4154, 0.784], ["Ta", 0.6757, 0.4127, 0.7831], ["O", 0.9992, 0.0486, 0.4852], ["O", 0.9484, 0.2507, 0.9548], ["Ta", 0.6291, 0.1104, 0.9234], ["Ta", 0.0276, 0.6311, 0.5216], ["O", 0.2829, 0.7498, 0.9097], ["Ta", 0.7192, 0.1561, 0.8243], ["O", 0.1243, 0.1263, 0.9895], ["Pr", 0.4825, 0.0089, 0.5539], ["Ta", 0.5121, 0.7129, 0.5012], ["Ta", 0.8761, 0.3629, 0.5724], ["Ta", 0.3048, 0.5823, 0.8921], ["O", 0.084, 0.8647, 0.7687], ["O", 0.5463, 0.8054, 0.5493], ["O", 0.7439, 0.0259, 0.9557], ["Ta", 0.7249, 0.612, 0.7003], ["O", 0.635, 0.618, 0.986], ["O", 0.3899, 0.943, 0.8653], ["O", 0.5076, 0.0071, 0.4848], ["O", 0.8212, 0.532, 0.6595], ["O", 0.6558, 0.6072, 0.7616], ["O", 0.8477, 0.3517, 0.4488], ["Ta", 0.1346, 0.1494, 0.7031], ["Ta", 0.402, 0.3451, 0.7091], ["O", 0.2784, 0.1073, 0.5528], ["O", 0.7998, 0.6472, 0.8971], ["Ta", 0.9485, 0.9772, 0.7736], ["O", 0.7226, 0.7872, 0.6846], ["O", 0.7115, 0.3314, 0.586], ["Ta", 0.842, 0.3509, 0.9199], ["O", 0.1431, 0.5789, 0.8724], ["O", 0.9558, 0.3711, 0.6241], ["O", 0.8744, 0.0708, 0.8176], ["O", 0.3249, 0.4869, 0.6903], ["O", 0.8847, 0.8634, 0.986], ["Ta", 0.389, 0.6632, 0.6922], ["O", 0.3513, 0.4114, 0.8714], ["Ta", 0.8862, 0.371, 0.6833], ["O", 0.0574, 0.0254, 0.5649], ["O", 0.3658, 0.3734, 0.4542], ["O", 0.0104, 0.5118, 0.4772], ["Ta", 0.813, 0.6785, 0.7962]]}, "definitions": "The barrier for holes is the channel's valence edge less the insulator's, and that for electrons is the insulator's conduction edge less the channel's. By our own rule, the glass's valence edge passes over one filled level for every 20 anions, which in oxides usually puts it 0.2 to 0.7 eV under the highest, and with nitrogen can put it further. Its conduction edge passes over up to as many empty levels that are spread over fewer than ten atoms.", "run_times": ["r²SCAN and HSE06 on the channel's crystal in our DFT code (8 atoms): 26 s on 16 vCPUs (Intel Xeon).", "melt, quench and vibrations of the glass with PET-MAD, 6 runs (102 atoms): 1,433 to 1,548 s each on 4 vCPUs (AMD EPYC).", "r²SCAN relaxation of the glass in our DFT code, 6 runs (102 atoms): 159 to 474 s each on 16 vCPUs (AMD EPYC, Intel Xeon).", "levels of the glass in our DFT code, once with HSE06 and twice with dielectric-dependent PBE0, 6 runs (102 atoms): 271 to 498 s each on 16 vCPUs (AMD EPYC).", "melt and quench of the insulator on the channel with PET-MAD, 10 runs (206 atoms): 801 to 2,686 s each on 16 vCPUs (AMD EPYC, Intel Xeon).", "r²SCAN relaxation of the stack in our DFT code, 10 runs (206 atoms): 168 to 397 s each on 16 vCPUs (Intel Xeon)."]}